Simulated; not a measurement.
{"reaction": "[Ge(OH)₄] + C₂H₅NO₂ ⇌ [Ge(C₂H₄NO₂)(OH)₃] + H₂O", "what": "Exchange of hydroxide, oxide or water for C₂H₅NO₂, to give Ge(IV) with 1 × acetohydroxamate, at a net charge of 0", "ligand": {"name": "acetohydroxamate", "as_a_neutral_molecule": "C₂H₅NO₂", "SMILES_without_its_movable_protons,_and_with_its_donors_numbered": "CC(=[O:1])[N-:3][O-:2]"}, "about": "An equilibrium in water at 25 °C and infinite dilution, of the sort that decides what wet etches, cleans and polishes dissolve and keep in solution. A complex here has one central atom, and is given in its lowest form found, with whatever number of bound waters that has. Ions and ligands are crossed to fill series, so many of these species would really precipitate, polymerise or react further, or form too slowly to be seen, and none of that is considered.", "series": ["Exchange of hydroxide, oxide or water for C₂H₅NO₂, to give M(IV) with 1 × acetohydroxamate, at a net charge of 0", "Exchange of hydroxide, oxide or water for L, with a charge of 0, to give Ge(IV) with 1 × L, at a net charge of 0", "Exchange of hydroxide, oxide or water for C₂H₅NO₂, to give Ge(IV) with n × acetohydroxamate, at a net charge of 0", "Exchange of hydroxide, oxide or water for C₂H₅NO₂, to give Ge(IV) with 1 × acetohydroxamate, at a net charge of q"], "method": {"solvent": "There are two models of the water, both inside a continuum. The fuller one gives each solute 12 explicit outer waters, beyond any that are bound to its centre. The other has no outer waters. The continuum has no hydrogen bonds, and hydrates small or highly charged ions too weakly, so without outer waters a reaction that neutralises charge is often too favourable by many powers of ten.", "structures": "The learned potential OrbMol-v2, with a cheap continuum and corrections from DFT, searched the number of bound waters, the donors, the protons' places, the shape and the conformation. The lowest forms were then relaxed in B3LYP-D4 by PySCF, in C-PCM water with SMD's radii, with def2-SVP on H to F, def2-TZVP on heavier atoms (less the main groups' f functions), and diffuse functions on N, chalcogens and halogens. They were ranked by their free energy in ωB97M-V, the main method, less 8 kJ/mol for each bound water, which is our estimate of its gain from outer waters. The lowest was given outer waters, as were any close second and any likely form with one or two more bound waters, which may last only among outer ones. The lowest of those was then taken, by that method and the potential's vibrations, or by DFT's own where those were in doubt. It's used in every method. The model with no outer waters uses the form from which that cluster was begun, which needn't be its own lowest. Except under its clusters, a species is described below as it is with no outer waters.", "outer_waters": "The learned potential searched about 250 arrangements of the outer waters on that form, and B3LYP-D4 relaxed the whole of the likeliest cluster in which the solute keeps its protons and ligands. Its vibrations are from one-sided differences of DFT's forces, less the potential's estimate of their anharmonic error. A solute X has the chemical potential of X(H₂O)₁₂, less that of (H₂O)₁₂ at a twelfth of the liquid's concentration. One minimum so stands for the liquid's many arrangements. Bound waters may come off as it relaxes, which leaves more than 12 outer ones, and those further ones are subtracted at water's own chemical potential. The solute's conformation isn't searched again among the waters, so it may keep an inner hydrogen bond that they would really open. A free ligand, or an ion with only water's ligands, usually has the mean of two or three independent searches. Any CCSD(T) value with outer waters is ωB97M-V's, plus what CCSD(T) changes in the reaction without them, in which each proton is for this counted as H₃O⁺ less H₂O. There is none if a species has another form among the waters.", "free_energies": "All methods share the terms for nuclear motion: a rigid rotor with B3LYP-D4's unscaled harmonic vibrations, from differences of its forces, with Grimme's free-rotor entropy for modes under about 100 cm⁻¹. Small imaginary wavenumbers, which waters' nearly free turns often give, count as real. The terms include the spin's multiplicity and the symmetry number, which for a complex and its clusters is that of its donors on the nearest ideal polyhedron, halved if it's chiral and its ligand isn't. A linear complex has the whole molecule's, if that is larger. Other forms, conformers and orbital degeneracy aren't counted. Solutes are at 1 mol/L, and water is the pure liquid.", "energies": "Final energies are single points by PySCF, in the def2-TZVPD basis with density fitting, in SMD's continuum of water at 25 °C, with SMD18's radii for Br and I and at least 2 Å for each metal. Elements past Kr have def2's scalar-relativistic core potentials, and there is no other relativity, no spin–orbit coupling and no counterpoise correction. The second continuum is C-PCM, with 1.2 times the van der Waals radii (1.32 Å for H, and at least 2.4 Å for metals) and no surface tensions. The values in a vacuum are on the same structures. There most ions with two or more negative charges don't bind their last electrons, which only the basis holds in. CCSD(T) is a composite estimate of its basis limit in a vacuum, with ωB97M-V's solvation energy added: Hartree–Fock in quadruple zeta, MP2's correlation extrapolated from triple and quadruple zeta (both by PySCF), and Psi4's DLPNO-CCSD(T) less its local MP2 in triple zeta, with its normal cut-offs, but for a tight one on pairs and looser ones on triples. The bases are jun-cc-pV(n+d)Z for H, B to F and Al to Cl, cc-pwCVnZ for the d block, and aug-cc-pwCVnZ less its highest diffuse shell for the heavier p block, with core potentials from Cu on. The d block's outer cores and the heavier p block's d shells are correlated, and other cores are frozen. On 14 small reactions of ours, the local approximation was 0.014 eV (0.6% of their mean size) from canonical CCSD(T) on average, and at most 0.04 eV (3%), and bound every complex a little too weakly.", "water": "With outer waters, a water molecule's chemical potential is the step from (H₂O)₁₂ to (H₂O)₁₃, by the means of about 16 searches of each. Without them, it's that of one molecule in the continuum, at 55.34 mol/L.", "properties": "Charges, spins and Wiberg's bond orders are of ωB97M-V's orbitals in SMD, in intrinsic atomic orbitals that are built on the free atoms' Hartree–Fock orbitals. The frontier levels are that calculation's too, where the lowest empty one is often a diffuse state, and the dipole is about the centre of mass.", "tests": "Of 464 species that were searched again with twice the starts, 13 came out over 14 kJ/mol lower with outer waters, which is 2.5 powers of ten in a constant, and 13 as much higher. The largest fall was 25 kJ/mol. Of 925 searches of outer waters on ions that had several, 1 ended over 25 kJ/mol above their middle one, or the lower of two. Such a stray is left out, but wouldn't be noticed in a complex with a ligand, which nearly always has only one. In 189 reactions with no outer waters, ωB97M-V/def2-QZVPPD was 2.9 kJ/mol from the main method on average (4.2% of their free energies' mean size). In 189 reactions with no outer waters, ωB97M-V by Psi4 was 0.9 kJ/mol from the main method on average (1.3% of their free energies' mean size).", "runs": "The runs below include those on rival forms, whose warnings needn't apply to the forms that are used."}, "results": [{"model": "with 12 outer waters", "equation": "[Ge(OH)₄] + C₂H₅NO₂ ⇌ [Ge(C₂H₄NO₂)(OH)₃] + H₂O", "known_error": "We found too few measured constants of this sort to check it. As a rough guide, this is the check of our binding constants. Against 553 binding constants that were measured, or follow from measured constants, ωB97M-V's values with 12 outer waters were 2.5 powers of ten off on average (50% of their mean size), with a mean error of +1.8.", "scatter": "Independent searches of one solute's outer waters scatter by about 6 kJ/mol, which here is a standard deviation of about 1.3 in the value.", "log₁₀ K of exchange": {"ωB97M-V": 1.5, "PBE0-D3(BJ)": 0.7, "r²SCAN-D4": 1.8, "CCSD(T)": 0.7}, "agreement": "The 4 methods agree in sign, and span 1.1, or 73% of ωB97M-V's value. They share the structures and the model of the water, whose errors aren't in that spread."}, {"model": "with no outer waters", "equation": "[Ge(OH)₄] + C₂H₅NO₂ ⇌ [Ge(C₂H₄NO₂)(OH)₃] + H₂O", "known_error": "We found too few measured constants of this sort to check it. As a rough guide, this is the check of our binding constants. Against 553 binding constants that were measured, or follow from measured constants, ωB97M-V's values with no outer waters were 9.3 powers of ten off on average (185% of their mean size), with a mean error of +9.3.", "log₁₀ K of exchange": {"ωB97M-V": 2.4, "PBE0-D3(BJ)": 1.9, "r²SCAN-D4": 3.0, "LC-ωPBE-D3(BJ)": 2.0, "CCSD(T)": 1.6}, "agreement": "The 5 methods agree in sign, and span 1.4, or 58% of ωB97M-V's value. They share the structures and the model of the water, whose errors aren't in that spread.", "in_another_continuum": {"ωB97M-V in C-PCM": 2.7}}], "free_energy's_parts_kJ_per_mol": {"ωB97M-V energy in a vacuum": -16.8, "ωB97M-V SMD solvation": -19.9, "B3LYP-D4 nuclear motion, with spin and symmetry": 22.8, "total with no outer waters": -13.8, "ωB97M-V change to the model with outer waters": 5.1, "total with 12 outer waters": -8.7}, "species": [{"species": "[Ge(OH)₄]", "spin": "singlet", "coordination_number": 4, "shape": "tetrahedral", "bonds_to_the_centre": [{"donor": "OH", "B3LYP-D4_lengths_Å": [1.774, 1.774, 1.774, 1.774], "ωB97M-V_bond_orders": [0.78, 0.78, 0.78, 0.78]}], "ωB97M-V_charges_e": {"Ge": 1.8, "OH, on average": -0.45}, "most_positive_proton": {"on": "O", "ωB97M-V_charge_e": 0.421, "B3LYP-D4_bond_length_Å": 0.971}, "ωB97M-V_levels_eV": {"highest filled": -11.522, "lowest empty": 0.445}, "ωB97M-V_dipole_D": 0.01, "ωB97M-V_SMD_solvation_energy_kJ_per_mol": -80.2, "CCSD_T1_diagnostic": 0.0129, "B3LYP-D4_zero_point_energy_kJ_per_mol": 140.5, "B3LYP-D4_symmetric_stretch_of_the_bonds_to_the_centre_cm⁻¹": 674, "symmetry_number": 12, "searched": {"relaxations by the learned potential": 264, "constitutions ranked by DFT": 5, "forms that DFT began to relax": 7}, "its_clusters_with_outer_waters": [{"hydrogen_bonds_given_to_the_outer_waters": 4, "hydrogen_bonds_taken_from_them": 3, "ωB97M-V_charge_on_them_e": 0.18, "B3LYP-D4_bonds_to_the_centre_Å": {"OH": [1.765, 1.769, 1.777, 1.778]}, "ωB97M-V_chemical_potential_less_that_with_no_outer_waters_kJ_per_mol": 5.1}, {"hydrogen_bonds_given_to_the_outer_waters": 4, "hydrogen_bonds_taken_from_them": 5, "ωB97M-V_charge_on_them_e": 0.08, "B3LYP-D4_bonds_to_the_centre_Å": {"OH": [1.765, 1.768, 1.78, 1.783]}, "ωB97M-V_chemical_potential_less_that_with_no_outer_waters_kJ_per_mol": 11.3}, {"hydrogen_bonds_given_to_the_outer_waters": 4, "hydrogen_bonds_taken_from_them": 5, "ωB97M-V_charge_on_them_e": 0.08, "B3LYP-D4_bonds_to_the_centre_Å": {"OH": [1.767, 1.77, 1.775, 1.782]}, "ωB97M-V_chemical_potential_less_that_with_no_outer_waters_kJ_per_mol": 9.2}]}, {"species": "C₂H₅NO₂", "spin": "singlet", "the_ligands'_movable_protons_are_on": {"amide N": 1, "O on N": 1}, "most_positive_proton": {"on": "O", "ωB97M-V_charge_e": 0.414, "B3LYP-D4_bond_length_Å": 0.982}, "ωB97M-V_most_negative_donor's_charge_e": -0.68, "ωB97M-V_levels_eV": {"highest filled": -9.437, "lowest empty": 1.103}, "ωB97M-V_dipole_D": 4.94, "ωB97M-V_SMD_solvation_energy_kJ_per_mol": -39.8, "CCSD_T1_diagnostic": 0.0153, "B3LYP-D4_zero_point_energy_kJ_per_mol": 201.1, "symmetry_number": 1, "searched": {"relaxations by the learned potential": 132, "constitutions ranked by DFT": 3, "forms that DFT began to relax": 4}, "its_clusters_with_outer_waters": [{"hydrogen_bonds_given_to_the_outer_waters": 2, "hydrogen_bonds_taken_from_them": 3, "ωB97M-V_charge_on_them_e": -0.04, "ωB97M-V_chemical_potential_less_that_with_no_outer_waters_kJ_per_mol": 6.0}, {"hydrogen_bonds_given_to_the_outer_waters": 2, "hydrogen_bonds_taken_from_them": 3, "ωB97M-V_charge_on_them_e": 0.0, "ωB97M-V_chemical_potential_less_that_with_no_outer_waters_kJ_per_mol": 9.5}, {"hydrogen_bonds_given_to_the_outer_waters": 2, "hydrogen_bonds_taken_from_them": 3, "ωB97M-V_charge_on_them_e": -0.02, "ωB97M-V_chemical_potential_less_that_with_no_outer_waters_kJ_per_mol": 3.8}]}, {"species": "[Ge(C₂H₄NO₂)(OH)₃]", "spin": "singlet", "coordination_number": 5, "shape": "trigonal bipyramidal", "opposite_each_other": ["OH and carbonyl O of C₂H₄NO₂"], "bonds_to_the_centre": [{"donor": "O on N of C₂H₄NO₂", "B3LYP-D4_lengths_Å": [1.881], "ωB97M-V_bond_orders": [0.59]}, {"donor": "carbonyl O of C₂H₄NO₂", "B3LYP-D4_lengths_Å": [2.081], "ωB97M-V_bond_orders": [0.37]}, {"donor": "OH", "B3LYP-D4_lengths_Å": [1.787, 1.792, 1.809], "ωB97M-V_bond_orders": [0.75, 0.74, 0.69]}], "ωB97M-V_charges_e": {"Ge": 1.72, "C₂H₄NO₂": -0.29, "OH, on average": -0.48}, "the_ligands'_movable_protons_are_on": {"amide N": 1}, "most_positive_proton": {"on": "O", "ωB97M-V_charge_e": 0.411, "B3LYP-D4_bond_length_Å": 0.971}, "ωB97M-V_levels_eV": {"highest filled": -9.77, "lowest empty": 0.633}, "ωB97M-V_dipole_D": 12.85, "ωB97M-V_SMD_solvation_energy_kJ_per_mol": -109.1, "CCSD_T1_diagnostic": 0.0154, "B3LYP-D4_zero_point_energy_kJ_per_mol": 287.2, "symmetry_number": 1, "searched": {"relaxations by the learned potential": 176, "constitutions ranked by DFT": 26, "forms that DFT began to relax": 9}, "other_forms": [{"form": "[Ge(C₂H₄NO₂)(OH)₃(H₂O)]", "spin": "singlet", "shape": "octahedral", "donors": {"carbonyl O of C₂H₄NO₂": 1, "O on N of C₂H₄NO₂": 1, "H₂O": 1, "OH": 3}, "the_ligands'_movable_protons_are_on": {"amide N": 1}, "free_energy_above_it_with_no_outer_waters_kJ_per_mol": {"ωB97M-V": 23.1, "PBE0-D3(BJ)": 28.1, "r²SCAN-D4": 21.2, "LC-ωPBE-D3(BJ)": 29.8}}], "B3LYP-D4_harmonic_wavenumbers_cm⁻¹": "66 90 134 148 196 215 229 240 270 278 295 319 326 351 467 477 591 638 642 656 686 697 902 930 946 1004 1041 1041 1126 1320 1368 1413 1428 1553 1630 3050 3138 3167 3579 3782 3792 3801", "B3LYP-D4_atoms_Å": "Ge 0.000 0.000 0.000; C 3.260 2.751 -0.176; C 2.022 1.952 0.024; O 1.815 0.843 -0.570; N 1.077 2.369 0.842; O -0.045 1.601 0.987; H 3.249 3.669 0.425; H 4.128 2.133 0.100; H 3.349 3.005 -1.243; O -1.650 -0.465 0.577; O 0.911 -1.382 0.686; O -0.480 -0.011 -1.722; H 1.094 3.230 1.387; H -1.670 -0.610 1.535; H 1.867 -1.273 0.554; H 0.240 0.309 -2.288", "its_clusters_with_outer_waters": [{"hydrogen_bonds_given_to_the_outer_waters": 4, "hydrogen_bonds_taken_from_them": 3, "ωB97M-V_charge_on_them_e": 0.08, "B3LYP-D4_bonds_to_the_centre_Å": {"O on N of C₂H₄NO₂": [1.869], "carbonyl O of C₂H₄NO₂": [2.077], "OH": [1.791, 1.793, 1.815]}, "ωB97M-V_chemical_potential_less_that_with_no_outer_waters_kJ_per_mol": 11.1}], "the_first_cluster's_B3LYP-D4_atoms_Å": "Ge 0.000 0.000 0.000; C 1.620 3.231 -2.264; C 0.941 2.275 -1.347; O 1.240 1.035 -1.305; N -0.006 2.687 -0.535; O -0.594 1.751 0.271; H 1.217 4.246 -2.154; H 2.698 3.233 -2.043; H 1.486 2.887 -3.301; O -1.232 -0.471 1.247; O 1.471 -0.626 0.812; O -0.616 -0.976 -1.369; H -0.448 3.633 -0.468; H -1.430 -1.445 1.204; H 2.187 -0.811 0.155; H 0.068 -1.119 -2.073; O -3.598 3.510 0.938; H -3.576 2.524 0.862; H -4.474 3.767 0.612; O -1.544 4.929 -0.178; H -1.231 5.539 0.507; H -2.305 4.444 0.233; O -3.262 -0.288 -1.857; H -2.316 -0.555 -1.782; H -3.450 0.136 -0.990; O 3.059 -3.995 0.217; H 2.633 -3.668 1.045; H 3.884 -4.415 0.505; O -1.848 -3.097 1.115; H -2.831 -3.154 1.157; H -1.502 -3.499 1.944; O -4.735 -2.563 -1.669; H -4.211 -1.724 -1.782; H -5.615 -2.361 -2.020; O 1.390 -1.594 -3.124; H 1.609 -0.882 -3.743; H 2.120 -1.585 -2.459; O -0.503 -4.055 3.342; H -0.776 -3.606 4.157; H 0.322 -3.590 3.059; O -4.615 -3.139 0.996; H -4.726 -2.907 0.039; H -4.998 -2.393 1.482; O 3.231 -1.600 -1.059; H 4.145 -1.307 -1.187; H 3.285 -2.502 -0.645; O 1.749 -2.818 2.362; H 2.371 -2.565 3.062; H 1.569 -1.981 1.857; O -3.566 0.761 0.732; H -2.718 0.309 1.002; H -4.268 0.324 1.236"}], "run_times": ["a search by a learned potential (OrbMol-v2, with a cheap continuum), with single points by B3LYP-D4 in C-PCM water in PySCF, 3 runs (3 to 12 atoms): 18 to 79 s each on 8 vCPUs (AMD EPYC, Intel Xeon).", "relaxation of the likeliest forms by B3LYP-D4 in C-PCM water, in PySCF, 4 runs (3 to 12 atoms): 17 to 182 s each on 4 vCPUs (AMD EPYC).", "a search by a learned potential (OrbMol-v2, with a cheap continuum), with single points and forces by B3LYP-D4 in C-PCM water in PySCF, 2 runs (15 to 22 atoms): 105 to 674 s each on 8 vCPUs (AMD EPYC, Intel Xeon).", "vibrations by B3LYP-D4 in C-PCM water, in PySCF, 3 runs (3 to 10 atoms): 5 to 108 s each on 4 vCPUs (AMD EPYC).", "def2-TZVPD single points in PySCF, in four functionals in SMD water, and in ωB97M-V also in C-PCM and a vacuum, 12 runs (3 to 19 atoms): 11 to 553 s each on 4 vCPUs (AMD EPYC, Intel Xeon).", "a search for forms with more bound waters by a learned potential (OrbMol-v2, with a cheap continuum), with single points by B3LYP-D4 in C-PCM water in PySCF, 2 runs (15 to 19 atoms): 37 to 53 s each on 8 vCPUs (AMD EPYC, Intel Xeon).", "a search of outer waters by a learned potential (OrbMol-v2, with a cheap continuum), 7 runs (45 to 52 atoms): 474 to 1,392 s each on 32 vCPUs (AMD EPYC, Intel Xeon).", "relaxation with outer waters by B3LYP-D4 in C-PCM water, in PySCF, 7 runs (45 to 52 atoms): 311 to 801 s each on 16 vCPUs (AMD EPYC, Intel Xeon).", "vibrations with outer waters by B3LYP-D4 in C-PCM water, in PySCF, 8 runs (45 to 52 atoms): 1,559 to 2,184 s each on 32 vCPUs (AMD EPYC).", "def2-TZVPD single points in PySCF, in three functionals in SMD water, 7 runs (45 to 52 atoms): 527 to 1,460 s each on 16 vCPUs (AMD EPYC, Intel Xeon).", "relaxation of the likeliest forms by B3LYP-D4 in C-PCM water, in PySCF (19 atoms): 562 s on 8 vCPUs (AMD EPYC).", "vibrations by B3LYP-D4 in C-PCM water, in PySCF, 2 runs (16 to 19 atoms): 243 to 288 s each on 16 vCPUs (AMD EPYC)."]}